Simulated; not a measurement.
{"formula": "SnB2S4", "space_group": "P2_1/c", "property": "electric field gradients and quadrupole couplings", "method": {"name": "r²SCAN", "program": "dft", "known_error": "In our tests on 74 crystals, 83 quadrupole couplings of various elements lay typically 10% from the measured ones, and within 25% four times in five, though small ones can be far off."}, "notes": ["The gradients are for atoms at rest. Vzz is the tensor's principal value of largest size. A coupling is the size of eQVzz/h, for the isotope's tabulated quadrupole moment Q (Stone, IAEA, INDC(NDS)-0833, 2021). A site's number counts its element's sites in the structure's order.", "Spin–orbit coupling is left out, which can move the gradients at and beside Sn. In our tests it moved some heavy elements' by next to nothing, and Bi's in Bi₂Se₃ by over half.", "The remaining notes are on the crystal's structure and ground state.", "The gap in r²SCAN is typically 20 to 30% too narrow, by our tests."], "caution": "Some of these results are doubtful; see the notes after them.", "values": {"sites": {"Sn": {"Vzz_1e21_V_per_m2": 9.22, "asymmetry": 0.66}, "B1": {"Vzz_1e21_V_per_m2": -0.23, "asymmetry": 0.9, "Vzz_axis": "at 35° to its shortest bond (to S)", "isotope": "11B", "quadrupole_coupling_size_MHz": 0.228, "highest_NQR_line_MHz": 0.128}, "B2": {"Vzz_1e21_V_per_m2": 0.165, "asymmetry": 0.7, "Vzz_axis": "at 77° to its shortest bond (to S)", "isotope": "11B", "quadrupole_coupling_size_MHz": 0.162, "highest_NQR_line_MHz": 0.087}, "S1": {"Vzz_1e21_V_per_m2": -11.8, "asymmetry": 0.82, "isotope": "33S", "quadrupole_coupling_size_MHz": 19.8, "highest_NQR_line_MHz": 11.0}, "S2": {"Vzz_1e21_V_per_m2": -8.82, "asymmetry": 0.9, "isotope": "33S", "quadrupole_coupling_size_MHz": 14.8, "highest_NQR_line_MHz": 8.33}, "S3": {"Vzz_1e21_V_per_m2": -9.44, "asymmetry": 0.98, "isotope": "33S", "quadrupole_coupling_size_MHz": 15.8, "highest_NQR_line_MHz": 9.09}, "S4": {"Vzz_1e21_V_per_m2": -10.6, "asymmetry": 0.61, "isotope": "33S", "quadrupole_coupling_size_MHz": 17.9, "highest_NQR_line_MHz": 9.46}}}, "structure": {"cell": {"a": 6.526, "b": 14.295, "c": 6.06, "beta": 111.56}, "sites": [["Sn", "4e", 0.2196, 0.1113, 0.2548], ["B", "4e", 0.2713, 0.7281, 0.8214], ["B", "4e", 0.4686, 0.5803, 0.5816], ["S", "4e", 0.0874, 0.7374, 0.0051], ["S", "4e", 0.2668, 0.0062, 0.8578], ["S", "4e", 0.3771, 0.6003, 0.8445], ["S", "4e", 0.4679, 0.1952, 0.0406]], "relaxed_in": "r²SCAN", "starting_structure": "a guess, made by putting other elements into another crystal's structure, and relaxing or resizing it with learned potentials"}, "ground_state": {"method": "r²SCAN", "program": "dft", "energy_above_hull_meV_per_atom": 19, "magnetic_order": "none"}, "notes_on_the_results": {"notes": ["By Löwdin's projections, B1's p orbital along the axis of Vzz holds 0.79 electrons, and the two across it 0.77 each on average; B2's p orbital along the axis of Vzz holds 0.76 electrons, and the two across it 0.78 each on average. These counts move charge from anions to cations, so they compare only between sites with like neighbours, and to about 0.03 electron. In our tests an imbalance of under 0.2 electron followed the gradient poorly.", "Where the asymmetry is near 1, Vzz's sign and axis say little."]}, "run_times": {"this_property": ["r²SCAN single point with electric field gradients (28 atoms, 80 k-points): 11 s on 16 vCPUs (AMD EPYC).", "r²SCAN single point (28 atoms, 80 k-points): 19 s on 16 vCPUs (AMD EPYC).", "Together these used 8.0 vCPU-minutes."]}}